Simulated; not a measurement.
{"formula": "FeRuP4", "space_group": "P2/m", "property": "spin–orbit splittings at the band edges", "method": {"name": "r²SCAN with spin–orbit coupling", "program": "our DFT code", "known_error": "In our tests on 11 semiconductors with no atom heavier than tellurium, r²SCAN's split-off energies were typically 5% under the measured ones (in Carrier and Wei, arXiv:cond-mat/0403409), while its gaps are usually too narrow, and its spin splittings have had only one test against measurement (Sakano et al., arXiv:1205.3005)."}, "notes": ["The bands, and so the gap, were made self-consistent with spin–orbit coupling, with no atom moved.", "The crystal has an inversion, which with time reversal keeps every level twofold, so no band's spins are split.", "Coordinates of k are in the reciprocal axes of the conventional cell.", "The remaining notes are on the crystal's structure and ground state.", "r²SCAN puts the magnetic metals Cr, Fe and Co too low in energy beside many of their compounds, so one that has been made can seem unstable, most of all where that element is among its competing phases."], "caution": "The crystal's structure or ground state is in some doubt; see the notes after the results.", "structure": {"cell": {"a": 5.023, "b": 2.82, "c": 5.771, "beta": 90.04}, "sites": [["Fe", "1a", 0, 0, 0], ["Ru", "1h", 0.5, 0.5, 0.5], ["P", "2m", 0.1584, 0, 0.6349], ["P", "2n", 0.3247, 0.5, 0.1221]], "relaxed_in": "r²SCAN", "starting_structure": "a calculated one from the Open Quantum Materials Database"}, "values": {"r²SCAN_gap_without_the_coupling_eV": 0.48, "r²SCAN_gap_with_the_coupling_eV": 0.49, "valence_top_at": "zone-boundary point k = (0.5, 0.5, −0.5)", "conduction_bottom_at": "near k = (0, 0.25, 0)", "valence_spin_splitting_meV": 0, "valence_spin_splitting_coefficient_α_eV_Å": 0, "conduction_spin_splitting_meV": 0, "conduction_spin_splitting_coefficient_α_eV_Å": 0}, "ground_state": {"method": "r²SCAN", "program": "our DFT code", "energy_above_hull_meV_per_atom": 22, "magnetic_order": "none"}, "repeats": [{"of": "a study of the band edges with spin–orbit coupling", "report": ["VASP calculated the crystal again in r²SCAN with spin–orbit coupling, self-consistently and with no atom moved. VASP's levels were taken at the k-points of our DFT code's edges. The bands without the coupling are our DFT code's.", "Band gap with the coupling: 0.49 eV, indirect, from the zone-boundary point k = (0.5, 0.5, −0.5) to a point near k = (0, 0.25, 0). Here k is in the reciprocal axes of the conventional cell.", "Without the coupling, neither edge is a threefold level that lies clear of the other bands, so no split-off energy is given.", "The crystal has an inversion, which with time reversal keeps every level twofold, so no band's spins are split."]}], "notes_on_the_results": {"notes": ["Without the coupling, neither edge is a threefold level that lies clear of the other bands, so no split-off energy is given.", "The remaining notes are on the crystal's structure and ground state.", "In r²SCAN, a gap as narrow as this crystal's is often half the real one, or less."]}, "run_times": {"this_property": ["Our DFT code, r²SCAN+SOC single point with band energies (6 atoms, 168 k-points, with a search for the band edges over many further k-points): 9 s on 16 vCPUs (AMD EPYC)."]}}